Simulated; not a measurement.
{"formula": "ZrRh3", "space_group": "Pm-3m", "property": "relaxed structure and ground state", "method": {"name": "LAK", "program": "VASP 6.6.1", "in_general": "The crystal is relaxed with density functional theory in VASP, a plane-wave PAW code, using LAK, a meta-GGA functional, with spin. DFT starts from a learned potential's guess (PET-MAD or PET-OMat) where that lies near the starting structure, and from the starting structure too where the guess goes far. A few collinear magnetic orders are tried wherever a moment survives, and the relaxation keeps the starting symmetry unless such an order lowers it. All this is at 0 K, for perfectly ordered crystals, without zero-point energy, spin–orbit coupling, a Hubbard U or long-range dispersion forces. VASP gives the energies, forces and stresses, and our own optimiser moves the atoms and the cell, with the stress corrected for the finite cutoff."}, "values": {"volume_Å3_per_atom": 15.94, "density_g_per_cm3": 10.42, "formation_energy_eV_per_atom": -0.707, "band_gap_eV": 0.0, "magnetic_order": "none"}, "structure": {"cell": {"a": 3.995}, "sites": [["Zr", "1a", 0, 0, 0], ["Rh", "3c", 0, 0.5, 0.5]], "relaxed_in": "LAK", "starting_structure": "a measured one from the Crystallography Open Database", "before_relaxation": {"space_group": "Pm-3m", "cell": {"a": 3.92}, "sites": [["Zr", "1a", 0, 0, 0], ["Rh", "3c", 0, 0.5, 0.5]]}}, "measured": ["Measured at an unlisted temperature: a = 3.920 Å (Institute of Physics Conference Series 37, 85, 1978; COD 1539035). The relaxed volume is 5.8% larger."], "notes_on_the_results": {"notes": ["Relaxed ZrRh₃: space group Pm-3m, 4 atoms in the primitive cell, 15.94 Å³ per atom, 10.42 g/cm³", "Neighbours: Zr has 12 Rh at 2.82 Å [cuboctahedron]. Rh has 4 Zr at 2.82 Å and 8 Rh at 2.82 Å [cuboctahedron]. The shortest Zr–Zr distance is 3.99 Å.", "Formation energy: −0.707 eV per atom, from hcp Zr (space group P6_3/mmc) and fcc Rh (space group Fm-3m).", "Magnetism: no moments. No lower state came from starting with parallel spins.", "Band gap (LAK): none, so it is a metal. The density of states at the Fermi level, averaged over about 0.1 eV, is 0.82 per eV per atom."]}, "run_times": {"this_calculation": ["VASP, LAK single point, 3 runs (4 atoms, light settings): from 47 s (500 k-points) to 94 s (500 k-points, spin-polarised) on 4 vCPUs (AMD EPYC), summing to 3.3 min.", "The learned potential PET-OMat, finite-difference Hessian to precondition DFT's relaxation, 2 runs (4 atoms): 11 to 14 s each on 4 vCPUs (Intel Xeon).", "VASP, LAK relaxation (4 atoms, 500 k-points, 4 steps): 93 s on 4 vCPUs (AMD EPYC).", "VASP, LAK relaxation (4 atoms, 13×13×13 k-mesh, 3 steps): 1.9 min on 16 vCPUs (Intel Xeon).", "VASP, LAK single point with band energies (4 atoms, 686 k-points, bands at 100 k-points): 2.0 min on 4 vCPUs (AMD EPYC).", "Together these used 60 vCPU-minutes."]}}